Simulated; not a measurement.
{"formula": "NiRhPd", "space_group": "Pmm2", "property": "electric field gradients and quadrupole couplings", "method": {"name": "r²SCAN", "program": "our DFT code", "known_error": "In our tests on 74 crystals, none a known magnet or with a U, 83 quadrupole couplings lay typically 10% from the measured ones, but small ones can be far off, and in four salts with nearly degenerate d orbitals Fe's Mössbauer splittings were mostly 1.6 to 3 times too large."}, "notes": ["The gradients are for atoms at rest. Vzz is the tensor's principal value of largest size. A coupling is the size of eQVzz/h, for the isotope's tabulated quadrupole moment Q (Stone, IAEA, INDC(NDS)-0833, 2021). A site's number counts its element's sites in the structure's order.", "The gradients are those of the magnetic state, whose order, uneven filling of the orbitals or slight distortion can give a site a gradient or an asymmetry that the structure's symmetry forbids. Where it makes a site's atoms differ, the largest is given. An NQR line leaves out the hyperfine field of that order, which would split it.", "The remaining notes are on the crystal's structure and ground state.", "r²SCAN can give a metal moments that are too large, or that the real one lacks, and can choose the wrong order."], "caution": "Some of these results are doubtful; see the notes after them.", "structure": {"cell": {"a": 2.683, "b": 3.717, "c": 8.007}, "sites": [["Ni", "1a", 0, 0, 0], ["Ni", "1d", 0.5, 0.5, 0.1566], ["Rh", "1a", 0, 0, 0.3081], ["Rh", "1d", 0.5, 0.5, 0.475], ["Pd", "1a", 0, 0, 0.6584], ["Pd", "1d", 0.5, 0.5, 0.8425]], "relaxed_in": "r²SCAN", "starting_structure": "a calculated one from the Alexandria database"}, "values": {"sites": {"Ni1": {"Vzz_1e21_V_per_m2": 0.83, "asymmetry": 0.01, "Vzz_axis": "along a (towards a neighbouring Ni)", "isotope": "61Ni", "quadrupole_coupling_size_MHz": 3.25, "highest_NQR_line_MHz": 1.62}, "Ni2": {"Vzz_1e21_V_per_m2": -1.64, "asymmetry": 0.76, "Vzz_axis": "along b", "isotope": "61Ni", "quadrupole_coupling_size_MHz": 6.42, "highest_NQR_line_MHz": 3.5}, "Rh1": {"Vzz_1e21_V_per_m2": 0.5, "asymmetry": 0.2}, "Rh2": {"Vzz_1e21_V_per_m2": -1.06, "asymmetry": 0.19}, "Pd1": {"Vzz_1e21_V_per_m2": -0.85, "asymmetry": 0.92, "isotope": "105Pd", "quadrupole_coupling_size_MHz": 13.5, "highest_NQR_line_MHz": 3.63}, "Pd2": {"Vzz_1e21_V_per_m2": -2.06, "asymmetry": 0.78, "isotope": "105Pd", "quadrupole_coupling_size_MHz": 32.9, "highest_NQR_line_MHz": 9.02}}}, "ground_state": {"method": "r²SCAN", "program": "our DFT code", "energy_above_hull_meV_per_atom": 62, "magnetic_order": "ferromagnetic"}, "notes_on_the_results": {"notes": ["By Löwdin's projections, Ni1's d orbitals hold 8.70 electrons, and dxy + dx²−y² − (dxz + dyz)/2 − dz² is −0.02, with z along the axis of Vzz; Ni2's d orbitals hold 8.73 electrons, and dxy + dx²−y² − (dxz + dyz)/2 − dz² is −0.05, with z along the axis of Vzz. These counts move charge from anions to cations, so they compare only between sites with like neighbours, and to about 0.03 electron. A positive imbalance makes Vzz more positive, but uneven p orbitals, which aren't counted, often outweigh it.", "The gradient at Pd1 and Pd2 is what is left of large parts that cancel. In our repeats of gradients over 0.3 × 10²¹ V/m² that passed our other checks, our DFT code's and VASP's sizes differed by over a quarter at 3 of 36 sites of Pd and 12 of 55 of Pt.", "The gradient at Ni1 and Ni2 is less sure than the known error says. In our repeats of gradients over 0.3 × 10²¹ V/m² that passed our other checks, our DFT code's and VASP's sizes differed by over a quarter at 17 of 48 sites of Ni and 12 of 44 of Ir, against 4% of all others.", "At Rh1, Rh2, Pd1 and Pd2, a coarser mesh of k-points may change the gradient by up to a quarter, or by 0.04 × 10²¹ V/m² where it is small.", "Where the asymmetry is near 1, Vzz's sign and axis say little.", "The remaining notes are on the crystal's structure and ground state.", "The ground state leaves out spin–orbit coupling, which is strong on Rh, and can change or remove the moments, and with them the order and any gap."]}, "run_times": {"this_property": ["Our DFT code, r²SCAN single point with electric field gradients, 2 runs (6 atoms, spin-polarised): 2.2 min (2,340 k-points) and 5.5 min (4,620 k-points) on 16 vCPUs (Intel Xeon).", "Our DFT code, r²SCAN single point (6 atoms, 1,120 k-points, spin-polarised): 5.2 min on 4 vCPUs (Intel Xeon).", "Together these used 2.4 vCPU-hours."]}}